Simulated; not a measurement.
{"subject": "Segregation of Al in place of Ti to the coincidence interface of C54 TiSi2(001) with Si-terminated 3C-SiC(111)", "series": ["Guests in place of Ti at the coincidence interface of C54 TiSi2(001) with Si-terminated 3C-SiC(111), in which the guest changes", "Al in place of Ti at the interfaces of TiSi2 (C54), in which the other material or the faces that meet changes"], "method": "Plane-wave PAW r²SCAN, at a cutoff of 390 eV, with no spin–orbit coupling, zero-point energy or entropy. The periodic cell has 119 sites and one guest for every 0.59 nm² of the interface, 8.2 Å from its images. Its size is fixed, and its second interface, whose atoms are held, is 14.9 Å away across the TiSi2. The learned potential PET-MAD proposed forms at the interface from 38 starts. r²SCAN relaxed 6 of those forms, mostly the likeliest to be lowest. The perfect crystal, in a cell of 96 sites, was searched likewise. Throughout, the perfect crystal included, the guest replaces one Ti atom. It may prefer another sort of site, which isn't compared here. A guest beside a vacancy wasn't tried, and a large one may lie lower there. Nor was it tried on the sites of the SiC or inside that, where it may lie lower. Relaxations ran to 0.015 eV/Å, looser than the program's default, on 6 k-points with a Gaussian smearing of 0.25 eV. Each energy is a single point on 39 k-points, at a smearing of 0.15 eV, with a search for lower electronic states, extrapolated to no smearing. In those the program solves a few k-points and interpolates to the rest, which isn't its default, and the search's trials take a coarser mesh. The other cells' meshes are about as dense. The other methods are such single points on r²SCAN's lowest structures, scaled to their own volume of TiSi2: PBEsol (390 eV, lengths × 0.996) and RPBE (390 eV, lengths × 1.0114). Neighbours are an element's atoms up to 1.25 times as far as its nearest. A segregation energy is a form's energy less that of the guest's lowest form in the perfect crystal, so a negative one means that the interface binds it. Whether the guest would dissolve or precipitate isn't tested.", "known_errors": "In our tests on 6 cases at interfaces, twice the area moved the lowest segregation energy by 0.04 eV on average (8% of the mean size, and at most 0.11 eV), and the change in the work of separation by 0.07 eV on average (8% of the mean size, and at most 0.18 eV). Harder searches on other potentials found a form over 0.05 eV lower, in the bulk or at the interface, in none of 20 random cases, and on the faces in 4 of 20. None of those tests had a compound wire or SiO2. ", "lab_check": "Too few measurements could be compared to pass or fail our segregation energies at interfaces. Against the only one, a loosely measured enthalpy at Al's interface with Al₂O₃, r²SCAN bound the guest too weakly, by 57% of the measured size.", "clean_interface": {"method": "r²SCAN", "surface_cells_of_wire_and_partner": [3, 7], "angle_between_their_shortest_lattice_vectors_deg": 10.7, "wire_strain_percent": 0, "partner_principal_strains_percent": [1.6, 1.0], "wire_thickness_A": 14.9, "partner_thickness_A": 10.3, "wire_atoms_in_a_full_layer": 9, "wire_atoms_added_at_the_interface": 0, "wires_outer_layers": [{"atoms": 9, "spacing_from_the_partners_first_layer_A": 2.26}], "pairs_across_the_interface": {"Si-C": {"shortest_A": 3.11}, "Si-Si": {"shortest_A": 2.36, "within_2.66_A": {"pairs_per_nm2": 10.2, "mean_A": 2.51}}, "Ti-C": {"shortest_A": 2.49, "within_2.83_A": {"pairs_per_nm2": 3.4, "mean_A": 2.57}}, "Ti-Si": {"shortest_A": 2.61, "within_3.25_A": {"pairs_per_nm2": 15.3, "mean_A": 2.81}}}, "work_of_separation_J_m2": 2.83, "parted_face": "The faces keep the interface's own arrangement or number of atoms, so they aren't both perfect.", "work_of_adhesion_against_a_perfect_face_J_m2": 2.8, "work_of_parting_one_layer_within_the_wire_J_m2": 2.85, "found_by": "learned potentials' searches over translations and the number of the wire's formula units, with the lowest forms relaxed in r²SCAN. The orientation and termination were chosen, and the interface was kept sharp.", "antisites": "The clean interface already has Ti on a site of the crystal's Si (0.8 Å from the plane) and Si on a site of the crystal's Ti (1.4 Å from the plane). Sites here are named by their atoms in the clean cell. So a guest or vacancy in such an atom's place is really on the other sublattice, and its binding includes that antisite's removal, while the other element in its place restores the crystal's order."}, "in_the_perfect_crystal": [{"form": "in place of Ti", "r²SCAN": {"site_without_the_guest": {"neighbours": "10 Si at a mean 2.67 Å and 4 Ti at a mean 3.19 Å", "Voronoi_volume_A3": 14.0}, "guest_to_neighbours_A": {"Si": [2.6, 2.6, 2.6, 2.6, 2.83, 2.83, 2.83, 2.83, 2.88, 2.89], "Ti": [3.18, 3.18, 3.18, 3.19]}, "guest_Voronoi_volume_A3": 15.1, "largest_move_of_the_host_A": 0.11, "guest_Bader_charge_e": 1.82, "guest_Hirshfeld_moment_muB": 0.0}, "PBEsol": {"guest_Hirshfeld_moment_muB": 0.0}, "RPBE": {"guest_Hirshfeld_moment_muB": 0.0}}], "at_the_interface": [{"form": "in place of Ti, 1.2 Å from the plane", "such_places_per_nm2": 1.7, "r²SCAN": {"site_without_the_guest": {"neighbours": "9 Si at a mean 2.66 Å, 3 Ti at a mean 3.15 Å and 3 C at a mean 3.53 Å", "Voronoi_volume_A3": 14.4}, "guest_to_neighbours_A": {"Si": [2.53, 2.56, 2.59, 2.6, 2.62, 2.81, 2.99, 2.99], "Ti": [2.77, 2.81, 3.2]}, "guest_Voronoi_volume_A3": 15.1, "largest_move_of_the_host_A": 0.38, "guest_Bader_charge_e": 1.67, "guest_Hirshfeld_moment_muB": 0.0, "segregation_energy_eV": -1.27}, "PBEsol": {"guest_Hirshfeld_moment_muB": 0.0}, "RPBE": {"guest_Hirshfeld_moment_muB": 0.0}}, {"form": "in place of Ti, 1.1 Å from the plane", "such_places_per_nm2": 1.7, "r²SCAN": {"site_without_the_guest": {"neighbours": "1 C at a mean 2.49 Å, 9 Si at a mean 2.70 Å and 3 Ti at a mean 3.08 Å", "Voronoi_volume_A3": 14.5}, "guest_off_that_site_A": 0.69, "guest_to_neighbours_A": {"Si": [2.53, 2.56, 2.62, 2.77, 2.79, 2.91, 2.97, 3.11], "Ti": [2.65, 2.74, 2.87], "C": [2.92]}, "guest_Voronoi_volume_A3": 15.1, "largest_move_of_the_host_A": 0.53, "guest_Bader_charge_e": 1.32, "guest_Hirshfeld_moment_muB": 0.0, "segregation_energy_eV": -1.17}}, {"form": "in place of Ti, 1.0 Å from the plane", "such_places_per_nm2": 1.7, "r²SCAN": {"site_without_the_guest": {"neighbours": "10 Si at a mean 2.69 Å, 1 C at a mean 2.65 Å and 3 Ti at a mean 3.31 Å", "Voronoi_volume_A3": 14.4}, "guest_off_that_site_A": 0.48, "guest_to_neighbours_A": {"Si": [2.51, 2.53, 2.57, 2.59, 2.65, 2.67, 2.84, 2.87], "Ti": [3.07, 3.08, 3.08], "C": [3.15]}, "guest_Voronoi_volume_A3": 15.0, "largest_move_of_the_host_A": 0.31, "guest_Bader_charge_e": 1.82, "guest_Hirshfeld_moment_muB": 0.0, "segregation_energy_eV": -0.82}}, {"form": "in place of Ti, 3.4 Å from the plane", "such_places_per_nm2": 1.7, "r²SCAN": {"site_without_the_guest": {"neighbours": "9 Si at a mean 2.66 Å and 4 Ti at a mean 3.15 Å", "Voronoi_volume_A3": 14.3}, "guest_to_neighbours_A": {"Si": [2.53, 2.54, 2.56, 2.72, 2.75, 2.79, 2.8, 2.81, 3.04], "Ti": [2.82, 3.0, 3.16, 3.4]}, "guest_Voronoi_volume_A3": 15.0, "largest_move_of_the_host_A": 0.19, "guest_Bader_charge_e": 1.77, "guest_Hirshfeld_moment_muB": 0.0, "segregation_energy_eV": -0.81}}, {"form": "in place of Ti, 3.3 Å from the plane (the tightest site)", "such_places_per_nm2": 1.7, "r²SCAN": {"site_without_the_guest": {"neighbours": "10 Si at a mean 2.66 Å and 4 Ti at a mean 3.19 Å", "Voronoi_volume_A3": 13.9}, "guest_off_that_site_A": 0.35, "guest_to_neighbours_A": {"Si": [2.48, 2.53, 2.62, 2.68, 2.72, 2.73, 2.76, 2.9, 2.99, 3.04], "Ti": [2.86, 2.98, 3.09]}, "guest_Voronoi_volume_A3": 14.6, "largest_move_of_the_host_A": 0.39, "guest_Bader_charge_e": 1.72, "guest_Hirshfeld_moment_muB": 0.0, "segregation_energy_eV": -0.62}}, {"form": "in place of Ti, 3.2 Å from the plane (the roomiest site)", "such_places_per_nm2": 1.7, "r²SCAN": {"site_without_the_guest": {"neighbours": "11 Si at a mean 2.72 Å and 3 Ti at a mean 3.22 Å", "Voronoi_volume_A3": 14.5}, "guest_to_neighbours_A": {"Si": [2.59, 2.61, 2.66, 2.77, 2.81, 2.82, 2.83, 2.84, 2.86, 2.89, 2.99], "Ti": [3.0, 3.11, 3.24]}, "guest_Voronoi_volume_A3": 15.2, "largest_move_of_the_host_A": 0.16, "guest_Bader_charge_e": 1.77, "guest_Hirshfeld_moment_muB": 0.0, "segregation_energy_eV": -0.1}}], "lowest_form": {"segregation_energy_eV": {"r²SCAN": -1.27, "PBEsol": -1.09, "RPBE": -1.19}, "agreement": "The methods agree on the sign. In r²SCAN, PBEsol and RPBE the interface binds the guest. They span 0.18 eV, or 14% of the largest."}, "cohesion": {"method": "The cell is parted between its two materials by 13 Å of vacuum, with a dipole correction, and relaxed. The change in the work of separation is the guest's energy on the faces less that in its lowest form at the interface (Rice and Wang's measure), so a positive one strengthens it and a negative one embrittles it. This is ideal brittle parting, with no plasticity, and it matters only as far as the guest gathers there. r²SCAN relaxed 6 forms on the faces, all but one from the potential. The two materials stay joined at the cell's second interface.", "lab_check": "This sort missed its lab check, of the sign of a guest's effect on adhesion. With the guest in the lowest form that counted on either face, r²SCAN (in some cases r²SCAN+rVV10) had the right sign in 12 of 13 cases where it lowers a measured adhesion, and in 6 of 11 where it raises one (3 of 11 before we found values on oxides' faces unsound, and stopped counting them). With the guest kept on the wire's face those were 9 of 13 and 9 of 11. Most of the measurements are loose, and a bare face can be far more reactive than a real one.", "doubts": ["Some of these results are doubtful; see the notes after them."], "with_the_guest_on_the_face_of_the_wire": {"form": "in place of Ti, 0.3 Å beneath the outermost plane of the face of TiSi2", "r²SCAN": {"site_without_the_guest": {"neighbours": "6 Si at a mean 2.62 Å and 3 Ti at a mean 3.02 Å"}, "guest_to_neighbours_A": {"Si": [2.56, 2.57, 2.58, 2.67, 2.88, 2.9], "Ti": [2.72, 2.89, 3.23]}, "largest_move_of_the_host_A": 0.29, "guest_Bader_charge_e": 1.39, "guest_Hirshfeld_moment_muB": 0.0, "change_in_work_function_eV": -0.12, "segregation_energy_eV": -2.09}, "PBEsol": {"guest_Hirshfeld_moment_muB": 0.0}, "RPBE": {"guest_Hirshfeld_moment_muB": 0.0}, "change_in_work_of_separation_eV_per_guest": {"r²SCAN": -0.82, "PBEsol": -1.06, "RPBE": -0.78}, "at_this_coverage": {"r²SCAN": {"J_m2": -0.22, "percent_of_the_clean_work": -7.9}}, "agreement": "The methods agree on the sign. In r²SCAN, PBEsol and RPBE it lowers the work of this parting, which isn't the easiest. They span 0.28 eV, or 26% of the largest."}, "with_the_guest_on_the_face_of_the_other_material": {"form": "1.7 Å beyond the outermost plane of the face of SiC, with one Ti site left empty on the other face", "r²SCAN": {"site_without_the_guest": {"neighbours": "6 Si at a mean 2.62 Å and 3 Ti at a mean 3.02 Å"}, "guest_to_neighbours_A": {"C": [2.38], "Si": [2.44, 2.44, 2.45]}, "largest_move_of_the_host_A": 0.54, "guest_Bader_charge_e": 1.32, "guest_Hirshfeld_moment_muB": 0.04, "change_in_work_function_eV": -0.68, "segregation_energy_eV": -2.92}, "PBEsol": {"guest_Hirshfeld_moment_muB": 0.06}, "RPBE": {"guest_Hirshfeld_moment_muB": 0.05}, "change_in_work_of_separation_eV_per_guest": {"r²SCAN": -1.65, "PBEsol": -1.98, "RPBE": -1.79}, "at_this_coverage": {"r²SCAN": {"J_m2": -0.45, "percent_of_the_clean_work": -15.8}}, "agreement": "The methods agree on the sign. In r²SCAN, PBEsol and RPBE it lowers the work of separation of the interface. They span 0.33 eV, or 17% of the largest."}, "notes_on_the_results": {"doubts": ["In r²SCAN, PBEsol and RPBE, on the faces, the cell without the guest is magnetic, and the guest can change its moments."]}}, "structure": {"about": "The lowest form at the interface, relaxed in r²SCAN, in Å, from the guest outwards. The interface is normal to z.", "cell": [[7.115, 4.132, 0.0], [-7.158, 4.132, 0.0], [-0.29, -1.287, 25.18]], "atoms": "Al 0.00 0.00 0.00; Si -0.20 1.54 -1.99; Si -0.28 -1.44 -2.10; Si 2.04 -1.58 0.21; Si -1.98 1.69 0.04; Si -2.15 -1.47 0.24; Ti 0.52 2.71 0.30; Ti 2.12 0.06 -1.84; Si 0.26 1.34 2.46; Si -0.13 -2.98 0.10; Si 2.62 1.40 0.31; Ti -2.58 0.04 -1.89; Si 1.35 -1.51 2.50; Si -1.79 -0.96 2.52; C -1.45 0.82 3.11; C 1.61 0.23 3.18; C -0.38 -2.10 3.10; Si 2.18 -2.70 -2.07; Si 2.04 2.98 -1.88; Si -2.78 1.98 2.41; Si 3.26 0.87 2.54; Si 0.93 0.75 -4.08; Si -4.26 0.04 0.16; Si -1.36 -0.57 -4.11; C 0.61 3.18 2.99; Si -0.68 -3.84 2.42; Ti 4.65 -0.02 0.35; Ti 0.99 -1.98 -4.17; Ti -1.42 2.16 -4.09; C 2.68 -2.71 3.12; C -3.47 -1.53 3.18; Si 4.41 -1.34 -1.94; Si 4.59 1.40 -1.95; Si -1.47 0.83 4.99; Si 1.59 0.25 5.03; Si 3.34 -0.57 -4.08; Si -4.75 -0.34 2.47; Si -0.42 -2.11 4.99; Si 1.00 3.54 -4.16; C 4.70 -0.33 2.99; C -0.11 -0.34 5.62; Ti 3.32 2.16 -4.02; Si -3.81 0.74 -4.12; Si 0.57 3.19 4.94; C -1.13 2.62 5.57; C 1.91 2.03 5.61; Si 2.65 -2.71 5.00; Si -3.49 -1.52 5.03; Si 1.09 -0.57 -6.25; C 2.97 -0.93 5.60; Si -1.38 0.76 -6.24; C -3.16 0.25 5.63; C 0.94 -3.31 5.58; C -2.12 -2.72 5.60; Ti 1.03 2.13 -6.26; Ti -1.32 -1.97 -6.25; Si 4.67 -0.34 4.94; Si 5.68 0.77 -4.17; Si 3.37 0.77 -6.21; Ti 6.86 0.04 -2.09; Si -3.68 -0.60 -6.22; Si -1.34 3.53 -6.24; Si -0.14 -0.34 7.50; Ti -3.74 2.15 -6.24; Si 1.89 2.04 7.49; Si -1.16 2.62 7.48; Si 2.94 -0.93 7.48; Si -3.18 0.26 7.51; Si 0.91 -3.30 7.48; C 0.20 1.45 8.10; Si -2.14 -2.71 7.49; C 1.22 -1.52 8.09; Ti -0.13 0.04 -8.37; C -1.83 -0.95 8.13; C 3.26 0.85 8.10; Si -0.06 -2.68 -8.36; Si -6.13 0.74 -6.26; Si 2.21 -1.31 -8.41; Si 2.28 1.45 -8.40; Si -0.17 2.85 -8.36; C -2.87 2.05 8.10; Si -2.51 1.45 -8.35; Si -2.56 -1.31 -8.36; C -0.78 -3.89 8.13; C -4.89 -0.33 8.11; Ti 4.61 0.11 -8.35; Ti -4.89 0.07 -8.36; Si 0.16 1.44 10.00; Si 1.22 -1.50 9.97; Si -1.86 -0.90 10.03; Si -0.03 1.50 -10.38; Si 3.23 0.86 9.96; Si -2.87 2.03 10.00; Si -0.08 -1.42 -10.53; C -1.53 0.86 10.53; C 1.54 0.23 10.59; Ti -2.36 0.05 -10.52; Si -0.82 -3.88 10.04; C -0.48 -2.14 10.67; Ti 2.31 0.07 -10.65; Si -2.52 2.79 -10.38; Si 2.25 2.81 -10.48; Si -4.91 -0.32 9.99; C 2.55 -2.65 10.60; C -3.58 -1.49 10.67; Ti -0.17 4.22 -10.54; Si 4.72 1.54 -10.51; Si -4.79 1.47 -10.49; C 4.61 -0.30 10.67; Si 0.90 0.00 12.46; C -6.57 -0.92 10.66; Si -0.90 -1.61 12.58; Ti -1.24 2.14 -12.47; Si 0.83 2.40 12.57; Ti 0.93 -3.36 12.40; Ti 3.18 0.92 12.50; Si 3.21 -2.40 12.49; Si -3.84 -0.69 12.56; Si 5.05 -0.80 12.57"}, "run_times": ["relaxations with the learned potential PET-MAD, which propose the guest's sites, 3 runs (96 to 119 atoms): 46 to 233 s each on 16 vCPUs (AMD EPYC).", "r²SCAN relaxation, 26 runs (96 to 119 atoms): 55 to 2,415 s each on 8 vCPUs (AMD EPYC, AMD EPYC 9755, Intel Xeon).", "r²SCAN single point, with a search for lower electronic states, in the DFT code, 9 runs (96 to 119 atoms): 390 to 1,719 s each on 8 vCPUs (AMD EPYC, Intel Xeon).", "PBEsol stresses of the perfect crystal, for its lattice, in the DFT code (6 atoms): 76 s on 16 vCPUs (AMD EPYC).", "PBEsol single point, with a search for lower electronic states, in the DFT code, 4 runs (96 to 119 atoms): 194 to 213 s each on 8 vCPUs (AMD EPYC).", "RPBE stresses of the perfect crystal, for its lattice, in the DFT code (6 atoms): 59 s on 16 vCPUs (AMD EPYC).", "RPBE single point, with a search for lower electronic states, in the DFT code, 4 runs (96 to 119 atoms): 189 to 229 s each on 8 vCPUs (AMD EPYC).", "r²SCAN single point, with a search for lower electronic states, in the DFT code, 2 runs (119 atoms): 45 to 60 s each on one H200.", "r²SCAN single point, with a search for lower electronic states, in the DFT code, 6 runs (119 atoms): 40 to 60 s each on one H100.", "PBEsol single point, with a search for lower electronic states, in the DFT code, 2 runs (119 atoms): 42 to 46 s each on one H100.", "PBEsol single point, with a search for lower electronic states, in the DFT code (119 atoms): 30 s on one H200.", "RPBE single point, with a search for lower electronic states, in the DFT code, 2 runs (119 atoms): 34 to 48 s each on one H100.", "RPBE single point, with a search for lower electronic states, in the DFT code (119 atoms): 33 s on one H200.", "PBEsol single point, with a search for lower electronic states, in the DFT code (119 atoms): 340 s on 16 vCPUs (Intel Xeon).", "RPBE single point, with a search for lower electronic states, in the DFT code (119 atoms): 387 s on 16 vCPUs (Intel Xeon)."]}